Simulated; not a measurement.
{"formula": "Ba2V3O8(OH)", "space_group": "P2_1/m", "property": "magnetocrystalline anisotropy and orbital moments", "method": {"name": "r²SCAN with spin–orbit coupling, in the projected form, by second variation, without the spins' canting", "program": "dft", "known_error": "Our tests hardly cover such a crystal, and so don't give its error. r²SCAN has no unique form for spins that can tilt. On 60 random magnets with small cells, in the DFT code but with older PAW data and coarser k-meshes, the spin–orbit part in its multicollinear form, which we trust less, differed from the projected form's by a median of 21%, and had the other sign for 6."}, "notes": ["These values belong to the calculated collinear order, which may well not be the real one, and another order would have others.", "The anisotropy is for 0 K, and includes the dipolar energy. We haven't tested the orbital moments against measurements.", "The remaining notes are on the crystal's structure and ground state.", "In our tests on oxides, the gap in r²SCAN with a U missed measured ones by 0.5 eV on average, and was about as often too wide as too narrow.", "r²SCAN+U can choose the wrong magnetic order, or give one to a crystal that really has none."], "caution": "Some of these results are doubtful; see the notes after them.", "structure": {"cell": {"a": 7.887, "b": 6.154, "c": 9.18, "beta": 112.9}, "sites": [["Ba", "2e", 0.2624, 0.25, 0.7546], ["Ba", "2e", 0.6778, 0.25, 0.5878], ["V", "2a", 0, 0, 0], ["V", "2e", 0.0484, 0.25, 0.3339], ["V", "2e", 0.4361, 0.25, 0.1711], ["O", "2e", 0.1934, 0.25, 0.0483], ["O", "2e", 0.2699, 0.25, 0.4577], ["O", "2e", 0.5516, 0.25, 0.0507], ["O", "2e", 0.8243, 0.25, 0.9357], ["O", "2e", 0.9228, 0.25, 0.4447], ["O", "4f", 0.0071, 0.0125, 0.2189], ["O", "4f", 0.498, 0.03, 0.2909], ["H", "2e", 0.7229, 0.25, 0.9731]], "relaxed_in": "r²SCAN+U (U = 1 eV on V)", "starting_structure": "a measured one from the Crystallography Open Database"}, "values": {"anisotropy_constant_MJ_per_m3": 0.04, "anisotropy_energy_meV_per_magnetic_atom": 0.051, "easy_axis": "[−0.29 0 1]", "hard_axis": "[201]", "direction_is_clear_of_the_known_error": null, "orbital_moments_μB": {"spins along [−0.29 0 1]": {"V1": -0.035}, "spins along b": {"V1": -0.027}}}, "ground_state": {"method": "r²SCAN+U", "program": "dft", "energy_above_hull_meV_per_atom": 0, "magnetic_order": "antiferromagnetic"}, "notes_on_the_results": {"notes": ["In the calculated order, spins are opposed in all of the V1–V1 pairs at 3.08 Å. An element's sites are numbered as they come in the structure. The real crystal's pattern can be another.", "These values may be far off, even in sign, since it is an insulator whose V has 2 of one spin's d orbitals, and none of the other's, over 80% full.", "Spin–orbit coupling is added to the collinear state by second variation. In r²SCAN the spin moments within atomic spheres are V1 ±1.49 μB. This calculation leaves out the U, so its moments and gap differ from the ground state's. Without spin–orbit coupling, and on a rough k-mesh, the gap is about 1.0 eV.", "The easiest direction comes out as [−0.29 0 1]. Spins along b cost 0.051 meV per magnetic atom more, and along [201], the hardest, 0.089. The barrier between the first two is K = 0.040 MJ/m³. In our tests on insulators semilocal functionals have missed by as much as this K, so which direction is easiest is in some doubt.", "In meV per magnetic atom, the energy along b less that along [−0.29 0 1] is made of +0.0341 from spin–orbit coupling in second variation and +0.0173 from the dipolar fields between the atoms (without a sample's shape). Half the change in each element's spin–orbit energy is Ba −0.0018, V +0.0345, O +0.0016, H +0.0000. That splits what two elements cause together equally between them, and would add up to the first part if second order were exact.", "Orbital moments are means over a site's atoms, projected on orthogonalised (Löwdin) atomic orbitals, in second variation, and positive where parallel to the atom's spin.", "The dipolar part is summed over the spin density of the run without spin–orbit coupling. It leaves out each atom's field on itself, taking an atom to be all the points that lie nearest to it. With touching spheres as the atoms, it would be +0.0171 meV per magnetic atom, in place of +0.0173.", "In its projected form, r²SCAN sees the spin density only along the direction that is being tested, so a tilt of the spins away from that direction has no exchange field. Symmetry lets the spins cant when they lie along some of these directions. The projected form leaves out the energy of that canting, which can exceed the whole anisotropy, and reverse its sign. Second variation in the multicollinear form, which includes canting but can also give an ion a false anisotropy, above all one of spin ½, would make the whole energy along b less that along [−0.29 0 1] +0.015 meV per magnetic atom, in place of +0.051, and [0.61 0 1] the easiest direction.", "The finest k-mesh has 192 points, with a smearing of 0.05 eV. The directions are compared by their free energies at that smearing. The PAW data and the cutoff, of 594 eV, are the defaults of the DFT code."]}, "run_times": {"this_property": ["r²SCAN single point (30 atoms, 24 k-points, spin-polarised): 29 s on 8 vCPUs (Intel Xeon).", "NumPy and SciPy, dipolar sum over the spin density: 31 s on 8 vCPUs (Intel Xeon).", "r²SCAN single point with force-theorem magnetic anisotropy, continued from the converged state, 3 runs (30 atoms, 24 k-points, spin-polarised): from 1.8 min to 9.2 min (192-point k-mesh for the non-self-consistent bands) on 8 vCPUs (Intel Xeon), summing to 16 min.", "Together these used 2.3 vCPU-hours."]}}